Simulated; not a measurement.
{"material": "amorphous B₄₉H₃₀N₂₁ at 2.651 g/cm³", "nominal_atomic_percent": {"B": 49.0, "H": 30.0, "N": 21.0}, "how_its_cells_were_made": "Learned potentials (NEPs) cooled 6 melts of about 127 atoms (starting temperature 3700 to 4000 K) at 8.4 to 35 K/ps, at the stated density. Of several coolings of each, the amorphous one of lowest energy was annealed by the learned potential PET-MAD. The amorphous ones were 6 from NEP89. VASP, in r²SCAN+rVV10 without spin, then relaxed each glass's atoms at 0 K. Springs hindered gas molecules from forming while it was hot. The density is an input. So fast a quench leaves far more dangling bonds than a real film has, and the composition may really crystallise or unmix.", "cells": 6, "density": {"method": "It's an input.", "g_per_cm3": 2.65}, "pressure": {"method": "The static pressure at that density, in r²SCAN+rVV10 by our DFT code.", "known_error": "It was within 1.5 GPa of VASP's in 19 films. It depends on the quench, and isn't a prediction of a deposited film's stress.", "caution": "Some of these results are doubtful; see the notes after them.", "gpa": 30.1, "notes_on_the_results": {"caution": ["At this density the quenched network is strongly compressed, so the values below aren't those of a film that is free of stress."]}}, "thermal_conductivity": {"method": "Calculated by the harmonic theory of Allen and Feldman, in r²SCAN+rVV10 without spin, by our plane-wave PAW DFT code. That relaxed each cell's atoms again at its volume, to 0.003 eV/Å, and found its force constants by perturbation theory, at 500 eV and the k-point (¼, ¼, ¼). They were interpolated to 4×4×4 wavevectors, with the long-ranged forces of the Born charges. Those forces are left out in cells 1, 4 and 5, and the levels there are smeared by 0.05 eV. A mode's diffusivity sums its couplings to the others by the heat flux, and we gave that sum's delta function a Gaussian's standard deviation of 2.4 meV, which is four spacings of the lower half of the modes. The modes have Bose–Einstein statistics, and the structure is frozen at every temperature. Anharmonicity, the long free paths of sound waves, any electrons' heat and a film's interfaces are left out.", "known_error": "It failed its check, and can read far too low. For 17 films of silicon nitride, silicon and carbon at room temperature, it gave a median 0.7 of the measured value, and 0.4 to 1.0 for eight in ten. It told them apart no better than one constant does. Hydrogenated silicon came out at a third of the measured value, and a bulk diamond-like carbon at under a tenth. Three carbon films read 0.8 to 1.5 at room temperature, and 0.4 to 0.9 at 100 K.", "numerical_tests": "In tests on ten networks' cells, more k-points moved the value at 300 K by 1% or less, and the Born charges' forces by up to 3%. Twice the atoms raised silicon's by 11%. VASP's force constants, with our own sum, agreed within about 1% in one cell.", "cautions": ["Some of these results are doubtful; see the notes after them."], "at_300_k_w_per_m_k": 1.78, "its_standard_error_over_the_cells": 0.03, "by_cell_at_300_k_w_per_m_k": {"1": 1.88, "2": 1.67, "3": 1.81, "4": 1.74, "5": 1.85, "6": 1.76}, "thermal_diffusivity_at_300_k_mm2_per_s": 0.707, "by_temperature_w_per_m_k": {"100 K": 0.47, "150 K": 0.858, "200 K": 1.22, "250 K": 1.53, "300 K": 1.78, "400 K": 2.16, "500 K": 2.4, "600 K": 2.56}, "notes_on_the_results": {"cautions": ["In every cell, halving or doubling the Gaussian changes the value at 300 K by 11 to 14%.", "In every cell, halving or doubling the Gaussian changes the value at 100 K by 32 to 40%.", "Cell 1: Its response to a field was very uneven, or off by over 10% by the program's estimate, so it was run again without the field.", "Cell 4: Its response to a field was very uneven, or off by over 10% by the program's estimate, so it was run again without the field.", "Cell 5: Its response to a field was very uneven, or off by over 10% by the program's estimate, so it was run again without the field."]}}, "minimum_thermal_conductivity": {"method": "Cahill and Pohl's formula, for comparison, with the speeds of sound from Voigt's averages of VASP's r²SCAN+rVV10 elastic constants. For those a learned potential proposed how the ions follow a strain.", "known_error": "For 17 films, the value at 300 K was a median 0.75 of the measured one, and 0.55 to 1.5 for eight in ten. It told them apart no better than one constant does.", "longitudinal_and_transverse_speeds_km_per_s": [13.8, 8.13], "at_300_k_w_per_m_k": 2.0, "at_high_temperature_w_per_m_k": 5.5}, "thermodynamics": {"method": "Our harmonic sums over the same r²SCAN+rVV10 modes of our DFT code, at constant volume.", "known_error": "They weren't checked against measurements. They leave out anharmonicity, expansion, the glass transition and the configurational entropy.", "heat_capacity_j_per_g_k": {"100 K": 0.117, "150 K": 0.293, "200 K": 0.506, "250 K": 0.732, "300 K": 0.953, "400 K": 1.34, "500 K": 1.64, "600 K": 1.87}, "vibrational_entropy_at_300_k_j_per_k_and_mole_of_atoms": 4.47, "zero_point_energy_mev_per_atom": 195.0}, "vibrations": {"method": "Our sums over the same harmonic r²SCAN+rVV10 modes and Allen–Feldman diffusivities of our DFT code, with the cells pooled. A participation ratio is 1 where all atoms share a mode's energy equally.", "known_error": "They weren't checked against measurements. In four cells of various glasses, VASP's wavenumbers agreed within about 5 cm⁻¹ (root mean square). So small a cell describes the lowest band poorly, and overstates a localised mode's participation ratio.", "columns": ["per cent of the modes", "their mean diffusivity in mm²/s", "per cent of the conductivity at 300 K", "their mean participation ratio at Γ", "per cent of the infrared intensity at Γ, by the Born charges of cells 2, 3 and 6"], "by_wavenumber_per_cm": {"0 to 200": [1.5, 2.847, 17.3, 0.23, 0.6], "200 to 400": [9.3, 1.016, 34.5, 0.37, 2.5], "400 to 600": [15.0, 0.672, 27.8, 0.41, 5.5], "600 to 800": [15.0, 0.458, 13.0, 0.39, 7.5], "800 to 1000": [15.9, 0.277, 5.0, 0.34, 11.2], "1000 to 1200": [16.8, 0.176, 1.9, 0.29, 18.6], "1200 to 1400": [11.5, 0.107, 0.5, 0.16, 16.0], "1400 to 1600": [3.7, 0.039, 0.0, 0.05, 5.1], "1600 to 1800": [0.8, 0.006, 0.0, 0.02, 0.8], "1800 to 2000": [0.5, 0.004, 0.0, 0.01, 1.6], "2000 to 2200": [1.1, 0.004, 0.0, 0.01, 1.5], "2200 to 2400": [0.7, 0.007, 0.0, 0.01, 4.8], "2400 to 2600": [1.3, 0.004, 0.0, 0.01, 3.4], "2600 to 2800": [1.8, 0.003, 0.0, 0.01, 4.9], "2800 to 3000": [1.3, 0.004, 0.0, 0.01, 4.7], "3000 to 3200": [1.1, 0.005, 0.0, 0.01, 6.3], "3200 to 3400": [1.4, 0.002, 0.0, 0.01, 2.9], "3400 to 3600": [1.2, 0.0, 0.0, 0.01, 2.2], "3600 to 3800": [0.1, 0.0, 0.0, 0.01, 0.0]}}, "dielectric_response": {"method": "Perturbation theory in r²SCAN+rVV10 by our DFT code, on a shifted 2×2×2 mesh, with the ions' part from the harmonic modes at Γ. One soft mode can dominate that part in a cell, so these are medians over cells 2, 3 and 6.", "known_error": "These weren't checked against measurements, and defect levels in a quenched cell's gap can inflate them. In 16 cells the electronic constant was a median 7% above that of a method in VASP, and the static one 11%.", "electronic_dielectric_constant": 7.69, "static_dielectric_constant": 12.1, "mean_born_charges_e": {"B": 0.86, "H": 0.04, "N": -2.11}}, "run_times": ["r²SCAN+rVV10 relaxation, perturbation theory with a field and Allen–Feldman sums in our DFT code, 6 runs (126 to 128 atoms): 433 to 572 s each on 16 vCPUs (AMD EPYC, Intel Xeon).", "r²SCAN+rVV10 relaxation, perturbation theory and Allen–Feldman sums in our DFT code, 3 runs (126 to 128 atoms): 318 to 378 s each on 16 vCPUs (AMD EPYC)."]}